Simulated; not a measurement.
{"formula": "ZnCrTeO6", "space_group": "P-31c", "property": "Bader charges", "method": {"name": "r²SCAN, with Bader's analysis of the density", "program": "our DFT code", "known_error": "In our tests on over 100 crystals, our DFT code's and VASP's mean charges of an element differed by 0.01 e in the median, and by about 0.3 e at most, in perchlorates, where our DFT code's match a calculation with all the electrons."}, "notes": ["Sites are numbered by element in the order of the structure's list, and are given only where an element's atoms differ by 0.05 e or more.", "A range is over the atoms of one site, which the magnetic order or its distortion makes unlike.", "A Bader charge is not an oxidation state: in a salt it's usually smaller, and in an alloy it also counts how the atoms share the space.", "Our own script averages the atoms' charges, and gives any maximum of the density on a bond between two like atoms of a non-metal or metalloid to those atoms.", "The values leave out spin–orbit coupling.", "The remaining notes are on the crystal's structure and ground state.", "r²SCAN can choose the wrong magnetic order, or give one to a crystal that really has none."], "caution": "The crystal's structure or ground state is in some doubt; see the notes after the results.", "values": {"mean_charges_e": {"Zn": 1.46, "Cr": 2.06, "Te": 3.41, "O": -1.16}, "charges_of_unlike_sites_e": {"O": {"from": -1.18, "to": -1.11}}, "mean_basin_volumes_Å3": {"Zn": 9.3, "Cr": 6.8, "Te": 8.5, "O": 12.1}}, "structure": {"cell": {"a": 5.012, "c": 8.952}, "sites": [["Zn", "2b", 0, 0, 0], ["Cr", "2c", "1/3", "2/3", 0.25], ["Te", "2d", "2/3", "1/3", 0.25], ["O", "12i", 0.0026, 0.3572, 0.134]], "relaxed_in": "r²SCAN", "starting_structure": "a calculated one from the Alexandria database"}, "ground_state": {"method": "r²SCAN", "program": "our DFT code", "energy_above_hull_meV_per_atom": 62, "magnetic_order": "ferromagnetic"}, "notes_on_the_results": {"notes": ["The remaining notes are on the crystal's structure and ground state.", "A distortion to a lower symmetry strains the crystal by up to 1.3% and shifts atoms by up to 0.08 Å, which is averaged out in the structure that is given.", "Without a U, the gap in r²SCAN of a compound with moments on an open d shell can be several times too narrow."]}, "run_times": {"this_property": ["Our DFT code, r²SCAN single point with Bader charges (18 atoms, 180 k-points, spin-polarised): 31 s on 16 vCPUs (AMD EPYC)."]}}